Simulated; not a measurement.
{"material": "amorphous LuTaO₄ on Ge", "family": "amorphous insulators on silicon, germanium and other cubic channels", "design": {"channel": "Ge", "host": "Lu", "guest": "Ta", "share": 0.5, "nitrogen": 0}, "what": "one cell of amorphous LuTaO₄", "formula": "Lu16Ta16O64", "method": "Quenched from the melt with the learned potential PET-MAD, which also gave the vibrations, and relaxed with its cell in r²SCAN (our DFT code). The gap with vibrations is from one snapshot, so its difference from the gap at rest is noisy. A gap is at Γ. It passes over one filled level for every 20 anions, and up to as many empty ones that are spread over fewer than ten atoms. The optical permittivity is from r²SCAN in VASP.", "check_against_measurements": {"summary": "This method failed its check, against internal photoemission from one group on 12 channels and photoemission from seven groups on silicon. Between channels, a change in the insulator's conduction edge over the channel's valence edge was 0.68 eV off (root mean square), where 0.5 was allowed and predicting no change gives 0.70. A change of insulator was 0.69 eV off for electrons, against 0.64, and 0.87 for holes, against 0.92. Without silica, both were about twice as far off as predicting no change. Against internal photoemission, the conduction edges of insulators other than silica lay 0.5 eV too low on silicon, on average, and 0.5 eV too high on germanium. Barriers for holes were 0.7 eV too high on average, and Al₂O₃'s and HfO₂'s on silicon 0.9 to 2.3 eV too high. Nine of the alloy channels weren't compared, SiGe among them. The channel's gap, which the barrier for electrons subtracts, is unchecked, as are the density, the permittivity and the bonds.", "properties": {}}, "caveats": ["By our own rule, a cell is partly crystallised if its cations' strongest Bragg peak is over half a perfect crystal's. Glassy ones have 0.15 to 0.4 of it, and some lie between.", "The hybrid's gaps of these glasses can miss those of real films by about 2 eV either way. Silica's is 9.9 eV against a measured 8.9 (Afanas'ev and Stesmans, 2000)."], "quench_ps": 13.8, "partly_crystallised": false, "density_g_cm3": 8.233, "optical_permittivity_zz": 3.862, "gap_ev": {"r2scan": 4.172, "hse06": 5.35, "dielectric_dependent_pbe0": 6.206, "dielectric_dependent_pbe0_with_vibrations": 6.224}, "cations": {"Lu": {"anions_around": 6.875, "median_bond_angstrom": 2.244}, "Ta": {"anions_around": 5.688, "median_bond_angstrom": 1.968}}, "largest_force_left_ev_angstrom": 0.044, "structure_from_learned_potential": {"lattice_angstrom": [[11.058, 0.0, 0.0], [0.0, 11.058, 0.0], [0.0, 0.0, 11.058]], "sites_fractional": [["Ta", 0.8211, 0.6792, 0.3083], ["Lu", 0.3035, 0.8428, 0.0824], ["O", 0.6597, 0.93, 0.5459], ["Lu", 0.777, 0.9678, 0.3938], ["O", 0.9178, 0.8183, 0.3937], ["O", 0.6865, 0.6185, 0.8809], ["O", 0.466, 0.8871, 0.3661], ["Lu", 0.0385, 0.8851, 0.2259], ["O", 0.3837, 0.7525, 0.568], ["Ta", 0.5172, 0.7411, 0.3178], ["O", 0.3602, 0.6634, 0.3423], ["O", 0.8999, 0.5099, 0.7889], ["Lu", 0.2804, 0.8697, 0.4318], ["O", 0.607, 0.3938, 0.6174], ["O", 0.7491, 0.1546, 0.6597], ["O", 0.7833, 0.9547, 0.7735], ["O", 0.5606, 0.8402, 0.7582], ["O", 0.8863, 0.9339, 0.1113], ["O", 0.5313, 0.133, 0.6135], ["O", 0.1146, 0.9692, 0.4482], ["Lu", 0.2614, 0.5948, 0.5799], ["O", 0.9465, 0.7085, 0.1991], ["Ta", 0.8258, 0.6509, 0.7736], ["O", 0.9685, 0.4631, 0.054], ["Ta", 0.277, 0.532, 0.2572], ["O", 0.3557, 0.9679, 0.6819], ["Ta", 0.3907, 0.8139, 0.7258], ["O", 0.7635, 0.3671, 0.4555], ["O", 0.9049, 0.992, 0.5478], ["O", 0.8059, 0.2814, 0.1763], ["Lu", 0.291, 0.5884, 0.888], ["Ta", 0.6962, 0.5147, 0.5095], ["Ta", 0.1445, 0.2868, 0.6581], ["Ta", 0.3931, 0.3446, 0.9997], ["O", 0.2528, 0.138, 0.3451], ["O", 0.31, 0.2587, 0.6002], ["O", 0.1864, 0.1632, 0.7748], ["Ta", 0.0929, 0.8183, 0.8603], ["O", 0.166, 0.4501, 0.701], ["O", 0.7183, 0.147, 0.4066], ["O", 0.2376, 0.4102, 0.9551], ["Lu", 0.9279, 0.0816, 0.7163], ["Lu", 0.9268, 0.4129, 0.2301], ["Ta", 0.5774, 0.062, 0.0296], ["O", 0.2237, 0.7446, 0.7557], ["O", 0.0583, 0.9085, 0.7059], ["O", 0.1034, 0.8107, 0.0386], ["Lu", 0.3889, 0.1524, 0.7543], ["O", 0.6561, 0.0589, 0.1836], ["O", 0.0411, 0.2552, 0.2559], ["O", 0.5267, 0.233, 0.0731], ["O", 0.5885, 0.5974, 0.4104], ["O", 0.0972, 0.6323, 0.8932], ["Ta", 0.6348, 0.9958, 0.6949], ["Ta", 0.0055, 0.8451, 0.5494], ["O", 0.9036, 0.7743, 0.8852], ["O", 0.1431, 0.7399, 0.5104], ["O", 0.9895, 0.2717, 0.7344], ["O", 0.0711, 0.2356, 0.5088], ["O", 0.403, 0.5786, 0.7271], ["O", 0.4936, 0.7379, 0.1528], ["Lu", 0.0354, 0.4052, 0.8882], ["Ta", 0.8285, 0.9384, 0.9546], ["Ta", 0.087, 0.1372, 0.3704], ["Ta", 0.6544, 0.2355, 0.5371], ["O", 0.3566, 0.3946, 0.193], ["O", 0.6967, 0.6032, 0.6574], ["O", 0.7774, 0.0998, 0.9732], ["O", 0.0368, 0.224, 0.9763], ["O", 0.9956, 0.9978, 0.8983], ["O", 0.278, 0.4653, 0.429], ["O", 0.1101, 0.5189, 0.255], ["O", 0.773, 0.541, 0.2319], ["O", 0.6931, 0.7944, 0.303], ["O", 0.5509, 0.0713, 0.8485], ["Lu", 0.64, 0.2373, 0.2448], ["Lu", 0.5665, 0.7304, 0.9752], ["Lu", 0.0695, 0.6215, 0.0842], ["O", 0.442, 0.9779, 0.0655], ["O", 0.1207, 0.0467, 0.1175], ["O", 0.9101, 0.7318, 0.6425], ["O", 0.3073, 0.1828, 0.9754], ["O", 0.8422, 0.594, 0.4574], ["O", 0.5337, 0.2842, 0.4036], ["O", 0.2675, 0.627, 0.106], ["Lu", 0.5569, 0.4865, 0.7853], ["Lu", 0.3499, 0.2868, 0.4144], ["O", 0.3915, 0.7591, 0.9111], ["Lu", 0.9204, 0.1416, 0.123], ["O", 0.2233, 0.8466, 0.2542], ["Ta", 0.156, 0.1009, 0.9614], ["O", 0.2211, 0.9402, 0.9039], ["O", 0.6651, 0.8903, 0.9926], ["O", 0.4583, 0.3194, 0.8406], ["O", 0.9469, 0.0486, 0.3013], ["O", 0.4639, 0.5058, 0.9716]]}, "structure_after_r2scan": {"lattice_angstrom": [[11.185, 0.002, 0.062], [0.002, 11.281, 0.298], [0.062, 0.298, 10.748]], "sites_fractional": [["Ta", 0.8218, 0.681, 0.3112], ["Lu", 0.3024, 0.8305, 0.0802], ["O", 0.6803, 0.9384, 0.538], ["Lu", 0.7552, 0.9687, 0.3502], ["O", 0.8878, 0.8244, 0.4156], ["O", 0.6694, 0.6244, 0.8871], ["O", 0.4749, 0.889, 0.3545], ["Lu", 0.0466, 0.8914, 0.2362], ["O", 0.3692, 0.7697, 0.5535], ["Ta", 0.5152, 0.7418, 0.3107], ["O", 0.3696, 0.6509, 0.3356], ["O", 0.8915, 0.508, 0.8307], ["Lu", 0.2927, 0.9204, 0.4265], ["O", 0.5987, 0.3867, 0.61], ["O", 0.7408, 0.1626, 0.659], ["O", 0.7917, 0.9597, 0.7686], ["O", 0.5545, 0.8521, 0.7541], ["O", 0.8841, 0.9355, 0.1221], ["O", 0.53, 0.1199, 0.6076], ["O", 0.0943, 0.934, 0.447], ["Lu", 0.2811, 0.5918, 0.562], ["O", 0.9668, 0.7133, 0.23], ["Ta", 0.8198, 0.6448, 0.7952], ["O", 0.9837, 0.4536, 0.0744], ["Ta", 0.2834, 0.52, 0.2552], ["O", 0.3447, 0.9716, 0.6697], ["Ta", 0.3834, 0.8194, 0.7167], ["O", 0.7482, 0.3677, 0.4332], ["O", 0.9798, 0.1134, 0.5615], ["O", 0.8038, 0.2861, 0.1686], ["Lu", 0.2896, 0.5871, 0.8855], ["Ta", 0.6967, 0.5086, 0.5116], ["Ta", 0.154, 0.3038, 0.6509], ["Ta", 0.3849, 0.3346, 0.9967], ["O", 0.236, 0.1055, 0.3907], ["O", 0.3239, 0.2658, 0.6085], ["O", 0.1792, 0.1632, 0.7674], ["Ta", 0.0941, 0.8169, 0.8609], ["O", 0.1863, 0.4607, 0.6946], ["O", 0.7128, 0.1462, 0.4011], ["O", 0.2338, 0.4049, 0.952], ["Lu", 0.9147, 0.1311, 0.7453], ["Lu", 0.9171, 0.4035, 0.253], ["Ta", 0.5701, 0.0577, 0.0274], ["O", 0.2252, 0.7506, 0.7566], ["O", 0.0424, 0.8782, 0.6969], ["O", 0.1027, 0.8082, 0.0469], ["Lu", 0.3861, 0.1478, 0.7537], ["O", 0.6644, 0.0614, 0.1806], ["O", 0.0226, 0.2434, 0.2787], ["O", 0.5203, 0.2224, 0.0703], ["O", 0.5984, 0.6085, 0.4157], ["O", 0.0964, 0.6361, 0.898], ["Ta", 0.6462, 0.9967, 0.6881], ["Ta", 0.0076, 0.8033, 0.5472], ["O", 0.8962, 0.7719, 0.8976], ["O", 0.1205, 0.6926, 0.5141], ["O", 0.9966, 0.3052, 0.7266], ["O", 0.1225, 0.2856, 0.4829], ["O", 0.4103, 0.5893, 0.7203], ["O", 0.4921, 0.7404, 0.141], ["Lu", 0.0406, 0.4049, 0.899], ["Ta", 0.8398, 0.9398, 0.9558], ["Ta", 0.0596, 0.1254, 0.4108], ["Ta", 0.6403, 0.2346, 0.5256], ["O", 0.3473, 0.3774, 0.1919], ["O", 0.7057, 0.5732, 0.6703], ["O", 0.8115, 0.1052, 0.9515], ["O", 0.0323, 0.2159, 0.9627], ["O", 0.0054, 0.9878, 0.8896], ["O", 0.3008, 0.458, 0.4279], ["O", 0.1202, 0.511, 0.2677], ["O", 0.786, 0.5555, 0.2192], ["O", 0.6905, 0.7907, 0.2823], ["O", 0.5558, 0.0732, 0.8488], ["Lu", 0.6366, 0.2396, 0.2353], ["Lu", 0.568, 0.758, 0.958], ["Lu", 0.0664, 0.6192, 0.0979], ["O", 0.4398, 0.971, 0.0656], ["O", 0.1122, 0.0469, 0.1164], ["O", 0.8926, 0.7143, 0.6504], ["O", 0.3036, 0.1732, 0.9712], ["O", 0.8473, 0.5791, 0.4567], ["O", 0.5172, 0.269, 0.3955], ["O", 0.2667, 0.6247, 0.1013], ["Lu", 0.5516, 0.4831, 0.7862], ["Lu", 0.3282, 0.2723, 0.4114], ["O", 0.3903, 0.7569, 0.9046], ["Lu", 0.9237, 0.1467, 0.1272], ["O", 0.235, 0.8586, 0.2589], ["Ta", 0.154, 0.0941, 0.9521], ["O", 0.2235, 0.9376, 0.9027], ["O", 0.6714, 0.9069, 0.995], ["O", 0.4534, 0.3135, 0.8355], ["O", 0.9368, 0.0428, 0.3133], ["O", 0.4553, 0.4894, 0.9696]]}, "run_times": ["r²SCAN and HSE06 on the channel's crystal in our DFT code (8 atoms): 44 s on 16 vCPUs (Intel Xeon).", "melt, quench and vibrations of the glass with PET-MAD, 6 runs (96 atoms): 1,146 to 2,656 s each on 4 vCPUs (AMD EPYC, Intel Xeon).", "r²SCAN relaxation of the glass in our DFT code, 6 runs (96 atoms): 163 to 670 s each on 16 vCPUs (AMD EPYC, Intel Xeon).", "levels of the glass in our DFT code, once with HSE06 and twice with dielectric-dependent PBE0, 6 runs (96 atoms): 315 to 1,113 s each on 16 vCPUs (AMD EPYC, Intel Xeon).", "melt and quench of the insulator on the channel with PET-MAD, 10 runs (224 atoms): 514 to 1,207 s each on 16 vCPUs (AMD EPYC, Intel Xeon).", "r²SCAN relaxation of the stack in our DFT code, 10 runs (224 atoms): 328 to 553 s each on 16 vCPUs (AMD EPYC, Intel Xeon)."]}